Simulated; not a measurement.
{"title": "A matched pair for the selective deposition of Si: SiH₃Cl, with no inhibitor, on bare SiGe and on SiO₂", "precursor": "SiH₃Cl [chlorosilane]", "series": ["Selective deposition: SiH₃Cl [chlorosilane], with no inhibitor, on two surfaces. The first is each member in turn, and the second is amorphous SiO₂ with 4.1 OH per nm²", "Selective deposition: each precursor, with no inhibitor, on two surfaces. The first is bare Si₀.₅Ge₀.₅(100), with buckled dimers (p(2×2)), and the second is amorphous SiO₂ with 4.1 OH per nm²"], "method": "Plane-wave PAW DFT, on periodic slabs. Learned potentials quenched any glass and proposed the poses and paths, and r²SCAN+rVV10 refined the lowest, so it gives the structures, bond lengths and charges. The other functionals' energies are single points on those structures, with hybrids only where the slab has a gap. A lower pose or path may exist, and only a few sorts of first reaction were searched.", "known_errors": "Such calculations failed our test of whether they predict a measured selectivity. A kinetic rule, which we fixed beforehand, turned their energies into a call of growth on one surface, on the other, or with no selectivity. It was right for 22 of 50 published cases (44%), where always saying “no selectivity” is right for 25. Of the 25 selective cases it got 6 and had 3 backwards, and it called 9 of the other 25 selective. Where all the functionals agreed it was right for 19 of 38. On 24 further cases it got 11, as does that same guess. This tests the slabs, the energies and that rule together, and says nothing of any one energy's accuracy. The simpler comparisons of rates that are given here weren't tested themselves, and neither they nor the methods' agreement should be read as a forecast of whether or where a film grows. Each surface is one small, ideal patch, which is taken to stay as it is. A rate is that of the most reactive site that was found, however scarce, so a face with few such sites can seem as reactive as one with many. Steps, grain boundaries, dirt, later reactions, the precursor's decomposition in the gas and the growth of nuclei are left out, so a ratio of first steps' rates isn't a film's selectivity. This method's transition states missed our check against measurements: r²SCAN+rVV10 put 18 of 19, mostly of small molecules on silicon and metals, lower against the gas than experiments do, and was off by 0.38 eV on average (76% of their mean size, or 3.7 decades in a rate at 250 °C), and rev-vdW-DF2 by 0.30 eV (59%). A second check judged r²SCAN+rVV10's mean errors by pass marks that we fixed beforehand. Its measurements are mostly of small molecules, and its desorptions mostly of weakly bound ones, near 200 K. The 55 free-energy barriers to desorption from metals were 22% off, mostly too high, which passes, but is no better than guessing one value for all (rev-vdW-DF2 was 30% off, mostly too low, and misses). Without Au and Ag r²SCAN+rVV10's error is 32%, which would miss. The 31 on bare oxides and graphite were 18% off, which passes (rev-vdW-DF2 was 29% off, and misses). The 20 prefactors of desorption were 1.5 decades off, mostly too high, which only just passes, but is no better than guessing one value for all. The 16 free-energy barriers to a first reaction on metals were 26% off, mostly too low, which misses (rev-vdW-DF2 was 26% off, mostly too low, and misses). The 14 free-energy barriers to a layer's decomposition on metals were 51% off, mostly too high, which misses, and is no better than guessing one value for all (rev-vdW-DF2 was 50% off, and misses). The worst was four times too high, in a perfect layer that left its fragments no free site, and 3 more layers gave no value. The 10 chances that a precursor reacts at a collision were 4.2 decades off, too high in 8, which misses, and is no better than guessing one value for all (rev-vdW-DF2 was 4.0 decades off, too high in 8, and misses). About half of those references are our estimates from the dose that saturates a face, whereas the calculation is for its best site. The 12 chances that H₂ or CH₄ reacts at a collision with a metal were 1.6 decades off, too high in 12, which passes (rev-vdW-DF2 was 1.0 decades off, too high in 10, and passes). The 43 full layers' densities were 27% off, which misses. On metals the outcome was right for 42 of 43 molecules that react on heating, and 18 of 27 that leave whole, which misses. Another 5 of its slowest cases hadn't ended. No rate was checked for a precursor of Mo, Ru or Hf, on a native oxide, or for any precursor on a layer. The SiO₂ slab isn't in its lowest form. The values here count from the slab as it was prepared, unless they say otherwise.", "definitions": "Energies are electronic ones, in eV, with no zero-point term. A binding energy, a top and a reaction energy count from the surface and the molecule apart, and are negative where they lie lower. A reaction's top is its highest saddle, or what stands in for one, and its products may lie higher still. Its barrier is that top above the whole molecule's bound state, as it's given. No barrier was searched between that state and the gas or a path's start, so the desorption barrier is taken as the binding's size. A reaction's values are those of the site where its path was followed, and its product may lie lower at another. A table of the fastest reaction's rates takes each method's own fastest at each temperature. A star marks what is bound to the surface, and ·H a molecule or ligand that has taken up a hydrogen.", "rates": {"about": "Rates are by transition-state theory, from each named method's energies on r²SCAN+rVV10's structures, with a value for each temperature. The spread is the range of the methods' logarithms. rev-vdW-DF2 and optB88-vdW are close kin, so their agreement shows little. Gases are ideal, with their translation, rigid rotation, symmetry number and spin. Calculated vibrations are r²SCAN+rVV10's harmonic ones, of the whole molecule and of the surface's light atoms that it engages. A small imaginary one counts as real, and any under 50 cm⁻¹ is raised to that. Estimated vibrations come from a rule of ours, which turns a gas's rigid motions into soft vibrations and is fitted to calculated ones, so their prefactors are only typical ones. On 919 calculated states, most of them outside that fit, it misses the free energy's thermal part by 12% on average (about 13-fold in a rate at 280 °C), and by far more with bulky ligands, so it's shifted to match a like calculated state where there is one. Every site is taken to cover 0.2 nm², to match the calculated one, to ignore its neighbours and to trap each molecule that strikes it while it's empty. Desorption follows from that by detailed balance. “At once” marks a constant over kT/h, about 10¹³ s⁻¹, where this theory fails and no spread is given. A reaction's rate is how fast an unreacted site is converted for good, if that were its only reaction. A product can fall back until its by-product leaves, or until a further step uses it up, which is assumed to take a second. Only the time that a site spends unreacted is counted, so a rate can exceed that step's. A reaction with no barrier, whose product lies below the bound molecule, is taken straight from the gas, with no wait as that molecule, so its rate is an upper limit. The rate includes the wait for a molecule, so it can't exceed the collisions, and methods that all reach that limit may still differ on the barrier. Tunnelling, other conformers and a weakly bound molecule's free gliding are left out, so the spread isn't the whole error. These are single steps on an ideal face, and not rates of growth.", "celsius": [400, 500, 600], "pressures_Pa": {"precursor": 10}}, "surfaces": {"bare SiGe": {"is": "bare Si₀.₅Ge₀.₅(100), with buckled dimers (p(2×2))", "note": "The alloy is one random arrangement, with each layer half Ge and every dimer Si–Ge, whereas Ge gathers at a real face.", "slab's_band_edges_from_the_vacuum_eV": {"r²SCAN+rVV10": {"highest_filled": -5.3, "lowest_empty": -4.73}, "HSE06-D3(BJ)": {"highest_filled": -5.44, "lowest_empty": -4.52}}}, "SiO₂": {"is": "amorphous SiO₂ with 4.1 OH per nm²", "note": "This is one patch of 1.5 nm² of one glass, whose sites differ from each other and from other patches'. It has strained small rings, and hollows about 5 Å deep.", "slab's_band_edges_from_the_vacuum_eV": {"r²SCAN+rVV10": {"highest_filled": -8.15, "lowest_empty": -1.93}, "HSE06-D3(BJ)": {"highest_filled": -9.09, "lowest_empty": -1.75}}}}, "precursor_on_the_clean_surfaces": {"bare SiGe": {"cell": "1.22 nm², 72 atoms before the gas, 2×2 k-points and 510 eV", "doubts": ["Scissions were searched for within a row of dimers. One across the trough between two rows is given only if a pose fell that way, and its top might be lower, as one molecule's was by 0.25 eV."], "whole_molecule": {"held_by": "1 bond between its Cl and the face's Si", "shortest_distances_Å": {"its Cl to the face's Si": 2.66}, "binding_energy_eV": {"r²SCAN+rVV10": -0.47, "rev-vdW-DF2": -0.41, "optB88-vdW": -0.49, "HSE06-D3(BJ)": -0.6, "spread": "0.19 eV (40%)"}, "vibrations": "calculated", "desorption": {"log10_prefactor_per_second_at_500_C": 14.7, "log10_rate_constant_per_second": {"r²SCAN+rVV10": [12.4, 12.7, 13.0], "rev-vdW-DF2": [12.9, 13.1, "at once"], "optB88-vdW": [12.3, 12.6, 12.8], "HSE06-D3(BJ)": [11.5, 11.9, 12.2], "spread": [1.2, null]}}}, "fastest_reaction_by_r²SCAN+rVV10_at_500_C": {"equation": "SiH₃Cl → SiH₃* + Cl* (one of its paths)", "doubts": ["Some of these results are doubtful; see the notes after them."], "sort": "scission of its Si–Cl bond", "lengths_at_its_top_Å": {"Si–Cl, parting": 2.21, "Si–Ge, forming": 2.97, "Cl–Si, forming": 2.44}, "barrier_eV": {"r²SCAN+rVV10": 0.21, "rev-vdW-DF2": 0.22, "optB88-vdW": 0.26, "HSE06-D3(BJ)": 0.16, "spread": "0.10 eV (48%)"}, "top_eV": {"r²SCAN+rVV10": -0.27, "rev-vdW-DF2": -0.19, "optB88-vdW": -0.23, "HSE06-D3(BJ)": -0.44, "spread": "0.25 eV (93%)"}, "reaction_energy_eV": {"rev-vdW-DF2": -1.56, "optB88-vdW": -1.65, "HSE06-D3(BJ)": -1.91}, "vibrations": "calculated", "log10_prefactor_per_second_at_500_C": 11.5, "notes_on_the_results": {"doubts": ["By r²SCAN+rVV10 at 500 °C its product mostly falls back, so its rate rests on the assumed further step, and would be higher if that is quicker."]}}, "other_reactions": [{"equation": "SiH₃Cl → SiH₃* + Cl* (one of its paths)", "notes_on_the_results": {"doubts": ["No barrier was found.", "At 500 °C its product mostly falls back."]}}]}, "SiO₂": {"cell": "1.45 nm², 101 atoms before the gas, 1×1 k-points and 540 eV", "whole_molecule": {"held_by": "no bond or hydrogen bond, going by distances", "shortest_distances_Å": {"its Si to the face's O": 3.05}, "bader_charge_of_the_bound_molecule_e": 0.01, "binding_energy_eV": {"r²SCAN+rVV10": -0.55, "rev-vdW-DF2": -0.52, "optB88-vdW": -0.67, "HSE06-D3(BJ)": -0.64, "ωB97M-V": -0.6, "spread": "0.15 eV (27%)"}, "vibrations": "calculated", "desorption": {"log10_prefactor_per_second_at_500_C": 14.8, "log10_rate_constant_per_second": {"r²SCAN+rVV10": [11.9, 12.3, 12.6], "rev-vdW-DF2": [12.1, 12.5, 12.7], "optB88-vdW": [11.0, 11.5, 11.8], "HSE06-D3(BJ)": [11.2, 11.7, 12.0], "ωB97M-V": [11.5, 12.0, 12.3], "spread": [1.1, 1.0, 0.9]}}}, "fastest_reaction_by_r²SCAN+rVV10_at_500_C": {"equation": "O–H* + SiH₃Cl → O–SiH₃* + HCl", "sort": "exchange of its Cl with the face's O–H", "lengths_at_its_top_Å": {"O–H, parting": 0.97, "Si–Cl, parting": 2.35, "H–Cl, forming": 2.31, "Si–O, forming": 1.98}, "barrier_eV": {"r²SCAN+rVV10": 0.95, "rev-vdW-DF2": 1.01, "optB88-vdW": 1.08, "HSE06-D3(BJ)": 1.09, "ωB97M-V": 1.04, "spread": "0.14 eV (15%)"}, "top_eV": {"r²SCAN+rVV10": 0.4, "rev-vdW-DF2": 0.49, "optB88-vdW": 0.41, "HSE06-D3(BJ)": 0.44, "ωB97M-V": 0.44, "spread": "0.09 eV (22%)"}, "reaction_energy_with_the_by_product_in_the_gas_eV": {"r²SCAN+rVV10": -0.09, "rev-vdW-DF2": -0.05, "optB88-vdW": -0.13, "HSE06-D3(BJ)": -0.1, "ωB97M-V": -0.13, "spread": "0.08 eV"}, "desorption_barrier_of_the_by_product_eV": {"r²SCAN+rVV10": 0.43, "rev-vdW-DF2": 0.39, "optB88-vdW": 0.43, "HSE06-D3(BJ)": 0.42, "ωB97M-V": 0.35, "spread": "0.08 eV (19%)"}, "vibrations": "calculated", "log10_prefactor_per_second_at_500_C": 11.3}, "other_reactions": [{"equation": "O–H* + SiH₃Cl → O–SiH₂Cl* + H₂", "r²SCAN+rVV10": {"top_eV": 0.61, "reaction_energy_with_the_by_product_in_the_gas_eV": -0.93, "the_same_with_the_product_settled_to_a_lower_form_which_the_rates_do_not_use_eV": -1.14}}]}}, "comparison": {"about": "These are calculated steps on ideal slabs, and no forecast of whether or where a film grows, even where the methods agree. A rule that we built on such steps called 22 of 50 published cases of selective deposition rightly (44%), where always saying “no selectivity” gets 25. What follows comes from the same states as the rates above. The precursor's uptake is how often an empty site gains it for at least a second. Where the bound molecule stays that long, every collision is assumed to count, less any that a calculated saddle before that state turns back. Otherwise it's the collisions times the chance of its likeliest reaction that leaves its central atom there. It has a range where a product can fall back or carry that atom off, or where the whole molecule, if it ignored its neighbours, would fill most sites but leaves within a second, as the further step that uses that state up takes a second or no time. Where r²SCAN+rVV10 has a by-product leave within that second, its calculated exit is the further step, and gives no range.", "log10_of_the_precursor's_uptake_on_bare SiGe_over_that_on_SiO₂": {"r²SCAN+rVV10": ["5.0 to 7.8", "3.1 to 7.2", "1.4 to 6.8"], "rev-vdW-DF2": ["4.1 to 8.4", "2.1 to 7.8", "0.5 to 7.3"], "optB88-vdW": ["4.1 to 7.8", "2.1 to 7.2", "0.5 to 6.8"], "HSE06-D3(BJ)": ["6.2 to 8.1", "4.1 to 7.5", "2.3 to 7.0"], "spread": [2.1, 2.0]}, "at_500_C": "By r²SCAN+rVV10, on bare SiGe the precursor is taken up by reacting (SiH₃Cl → SiH₃* + Cl* (one of its paths)), at about 10^0 s⁻¹, or at about 10^4 s⁻¹ if the product of another path (SiH₃Cl → SiH₃* + Cl* (one of its paths)), which can fall back, is used up at once. On bare SiGe that reaction may have an easier way than the one that is given, so the rate may be too low. On SiO₂ the precursor is taken up by reacting (O–H* + SiH₃Cl → O–SiH₃* + HCl), at about 10^-3 s⁻¹. Its calculated uptake is at least tenfold faster on bare SiGe by all 4 methods."}}